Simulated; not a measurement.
{"formula": "CdI2", "space_group": "P3m1", "property": "refractive index and optical absorption", "method": {"name": "r²SCAN with spin–orbit coupling, by independent particles, with the shift that would give HSE06's gap without the coupling, and without excitons, local fields or phonons", "program": "dft", "known_error": "In our tests it missed 15 measured gaps of compounds of Tl, Pb or Bi by 0.4 eV on average, mostly too low, and eight refractive indices were 4% too high."}, "notes": ["Each transition is smeared by 0.1 eV, which limits how well an onset is placed.", "Local fields would lower the index and the absorption most for light polarised perpendicular to its layers. In our tests on four layered semiconductors, that index less the one within the layers was 0.2 to 0.6 too high, so a large birefringence may be half the real one, and a small one many times too small or of the wrong sign.", "The onsets share the error of HSE06's gap. In our tests on 31 oxides and halides of Zn, Cd, Ga, In, Ge, Sn or Sb, HSE06's gap was nearly always narrower than the measured one, by 0.55 eV on average.", "The remaining notes are on the crystal's structure and ground state.", "The gap of a halide in r²SCAN+rVV10 is typically 25 to 35% too narrow, by our tests.", "With spin–orbit coupling a gap in r²SCAN+rVV10 is usually too narrow, so it needn't be nearer the real one than the gap without."], "structure": {"cell": {"a": 4.246, "c": 27.578}, "sites": [["Cd", "1a", 0, 0, 0], ["Cd", "1a", 0, 0, 0.25], ["Cd", "1a", 0, 0, 0.5001], ["Cd", "1b", "1/3", "2/3", 0.75], ["I", "1a", 0, 0, 0.6877], ["I", "1b", "1/3", "2/3", 0.1877], ["I", "1b", "1/3", "2/3", 0.4377], ["I", "1b", "1/3", "2/3", 0.9376], ["I", "1c", "2/3", "1/3", 0.0624], ["I", "1c", "2/3", "1/3", 0.3124], ["I", "1c", "2/3", "1/3", 0.5624], ["I", "1c", "2/3", "1/3", 0.8124]], "relaxed_in": "r²SCAN+rVV10", "starting_structure": "a calculated one from the Materials Project"}, "values": {"refractive_index_at_long_wavelengths": 2.24, "electronic_permittivity": 5.01, "refractive_index_at_589_nm": 2.35, "refractive_index_at_589_nm_by_polarisation": {"across c": 2.36, "along c": 2.33}, "birefringence_at_long_wavelengths": 0.033, "birefringence_at_589_nm": 0.035, "abbe_number": 14, "onset_of_direct_absorption_at_1_per_μm_eV": 3.39, "onset_above_band_gap_eV": 0.47, "onset_of_direct_absorption_at_10_per_μm_eV": 3.9, "direct_absorption_at_589_nm_per_μm": 0, "efficiency_of_an_ideal_solar_cell_0.5_μm_thick_by_direct_absorption_percent": 1.7}, "measured": ["Measured on CdI2 (phase not stated): electronic permittivity 4.6 (in the basal plane, infrared reflectivity).", "Measured on CdI2 (phase not stated): refractive index 2.7 (at 600 nm).", "Measured on CdI2 (phase not stated): size of the birefringence 0.3 (single crystal, at 400 nm, approximate, uniaxial negative, near absorption threshold).", "Measured on CdI2 (phase not stated): size of the birefringence 0.2 (single crystal, at 650 nm, approximate, uniaxial negative)."], "ground_state": {"method": "r²SCAN+rVV10", "program": "dft", "energy_above_hull_meV_per_atom": 0, "magnetic_order": "none"}, "notes_on_the_results": {"notes": ["Every transition is moved up by 0.52 eV, which without the coupling would make the least direct gap 3.39 eV, as in HSE06. The coupling narrows r²SCAN's least direct gap by 0.18 eV, to 2.69 eV, which the shift makes 3.21 eV. It narrows r²SCAN's band gap by 0.31 eV, and the same change turns the 3.23 eV in HSE06 into 2.92 eV.", "Some polarisation reaches 1 per μm at 3.34 eV, and at 3.44 eV all of them do, a spread of 0.10 eV. By axis, it is first reached at 3.44 eV across c and 3.34 eV along c.", "Up to 10 eV, the mean ε₂, smoothed by 0.1 eV, has peaks of 5.9 at 4.9 eV and 8.9 at 6.8 eV.", "Sunlight (AM1.5G) offers 2.3 mA/cm² above the band gap of 2.92 eV, of which a film 500 nm thick on a mirror, with no reflection at its front, absorbs 0.7 by direct transitions. With only the radiative loss of a perfect absorber with that gap, a film's efficiency would be 1.7%.", "Without the coupling, by the same functional and shift, absorption would reach 1 per μm at 3.64 eV, which is 0.41 eV above its band gap of 3.23 eV; the index at 589 nm would be 2.33; the Abbe number would be 15.4; a film's efficiency would be 0.8%."]}, "run_times": {"this_property": ["r²SCAN single point, 2 runs (12 atoms): 25 s (27 k-points) and 70 s (144 k-points) on 4 vCPUs (Intel Xeon).", "r²SCAN single point with band energies, 3 runs (12 atoms, 27 k-points): from 52 s (bands at 11 k-points) to 86 s (bands at 27 k-points) on 4 vCPUs (Intel Xeon), summing to 3.5 min.", "HSE06 single point with band energies (12 atoms, 27 k-points, bands at 5 k-points): 1.9 min on 16 vCPUs (Intel Xeon).", "r²SCAN+SOC single point with band energies (12 atoms, 27 k-points, with a search for the band edges over many further k-points): 30 s on 16 vCPUs (Intel Xeon).", "r²SCAN+SOC single point with independent-particle optics (12 atoms, 98 k-points, 2,646-point k-mesh for the optics, 364 bands): 40 min on 16 vCPUs (Intel Xeon).", "r²SCAN single point with independent-particle optics (12 atoms, 98 k-points, 2,646-point k-mesh for the optics, 182 bands): 4.3 min on 16 vCPUs (Intel Xeon).", "r²SCAN single point with independent-particle optics (12 atoms, 49 k-points, 182 bands, k·p interpolation between the k-points): 3.3 min on 4 vCPUs (Intel Xeon).", "Together these used 13 vCPU-hours."]}}